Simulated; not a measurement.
{"formula": "FeCo5", "space_group": "P-3m1", "property": "plasma frequency and Fermi velocity", "method": {"name": "r²SCAN", "program": "The DFT code and BoltzTraP2 26.3.1", "known_error": "In our tests on 28 metals, its plasma frequencies missed the measured ones by 13% in the median and were mostly too high, most of all in the magnets Fe and FeSn, at 1.7 and 2.6 times the measured."}, "notes": ["BoltzTraP2 interpolated the bands from 885 irreducible k-points. The sums over the Fermi surface are at 300 K, without spin–orbit coupling. The plasma frequency is Drude's, unscreened. All electrons are taken to have one mean free path λ, which isn't calculated. Correlations that make electrons heavier are left out.", "These are the figures of the magnetic order that is given, and can change much with that order.", "The remaining notes are on the crystal's structure and ground state.", "r²SCAN puts the magnetic metals Cr, Fe and Co too low in energy beside many of their compounds, so one that has been made can seem unstable, most of all where that element is among its competing phases.", "r²SCAN can give a metal moments that are too large, or that the real one lacks, and can choose the wrong order."], "values": {"plasma_frequency_eV": 7.33, "rms_fermi_velocity_1e5_m_per_s": 5.58, "resistivity_times_mean_free_path_1e-16_ohm_m2": 6.89, "lowest_plasma_frequency_eV": 7.24, "highest_plasma_frequency_eV": 7.5, "resistivity_times_mean_free_path_along_best_axis_1e-16_ohm_m2": 6.26, "resistivity_times_mean_free_path_along_worst_axis_1e-16_ohm_m2": 7.25, "spin_polarisation_of_current_percent": 58}, "structure": {"cell": {"a": 3.972, "c": 4.878}, "sites": [["Fe", "1a", 0, 0, 0], ["Co", "1b", 0, 0, 0.5], ["Co", "2d", "1/3", "2/3", 0.1655], ["Co", "2d", "1/3", "2/3", 0.6614]], "relaxed_in": "r²SCAN", "starting_structure": "a calculated one from the Alexandria database"}, "ground_state": {"method": "r²SCAN", "program": "dft", "energy_above_hull_meV_per_atom": 9, "magnetic_order": "ferromagnetic"}, "notes_on_the_results": {"notes": ["The plasma frequency is 7.24 eV in the ab plane and 7.50 along c, with a root mean square of 7.33.", "The resistivity times λ is 7.25 × 10⁻¹⁶ Ω m² in the ab plane and 6.26 along c, with a harmonic mean of 6.89.", "The mean plasma frequency is 6.51 eV for the majority spin and 3.36 eV for the minority spin, which add in squares. In these sums the two spins have 0.13 and 0.60 states per eV and atom, with root-mean-square velocities of 11.8 and 2.82 × 10⁵ m/s. With one relaxation time, the current's spin polarisation is 58%, in favour of the majority spin."]}, "run_times": {"this_property": ["r²SCAN single point with band energies, 6 runs (6 atoms, 1,470 k-points, spin-polarised): from 13 s to 15 s (both of those: bands at 320 k-points) on 16 vCPUs (Intel Xeon), summing to 86 s.", "BoltzTraP2, band interpolation and Boltzmann transport, 3 runs (6 atoms, 12 bands): from 31 s (394 irreducible k-points) to 40 s (885 irreducible k-points) on 4 vCPUs (Intel Xeon), summing to 1.8 min.", "Together these used 30 vCPU-minutes."]}}